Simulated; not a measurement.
{"formula": "SrRhO3", "space_group": "I4/mcm", "property": "plasma frequency and Fermi velocity", "method": {"name": "r²SCAN", "program": "The DFT code and BoltzTraP2 26.3.1", "known_error": "In our tests on 28 metals, its plasma frequencies missed the measured ones by 13% in the median and were mostly too high, most of all in the magnets Fe and FeSn, at 1.7 and 2.6 times the measured."}, "notes": ["BoltzTraP2 interpolated the bands from 405 irreducible k-points. The sums over the Fermi surface are at 300 K, without spin–orbit coupling. The plasma frequency is Drude's, unscreened. All electrons are taken to have one mean free path λ, which isn't calculated. Correlations that make electrons heavier are left out.", "These are the figures of the magnetic order that is given, and can change much with that order.", "The remaining notes are on the crystal's structure and ground state.", "Without a U, r²SCAN can turn an insulating oxide or halide with moments into a metal.", "r²SCAN can give a metal moments that are too large, or that the real one lacks, and can choose the wrong order."], "caution": "The crystal's structure or ground state is in some doubt; see the notes after the results.", "values": {"plasma_frequency_eV": 2.13, "rms_fermi_velocity_1e5_m_per_s": 2.52, "resistivity_times_mean_free_path_1e-16_ohm_m2": 30.4, "lowest_plasma_frequency_eV": 1.8, "highest_plasma_frequency_eV": 2.68, "resistivity_times_mean_free_path_along_best_axis_1e-16_ohm_m2": 21.5, "resistivity_times_mean_free_path_along_worst_axis_1e-16_ohm_m2": 38.4, "spin_polarisation_of_current_percent": -80}, "structure": {"cell": {"a": 5.528, "c": 7.928}, "sites": [["Sr", "4b", 0, 0.5, 0.25], ["Rh", "4c", 0, 0, 0], ["O", "4a", 0, 0, 0.25], ["O", "8h", 0.1938, 0.6938, 0]], "relaxed_in": "r²SCAN", "starting_structure": "a calculated one from the Materials Project"}, "ground_state": {"method": "r²SCAN", "program": "dft", "energy_above_hull_meV_per_atom": 33, "magnetic_order": "ferromagnetic"}, "notes_on_the_results": {"notes": ["The plasma frequency is 1.80 eV in the ab plane and 2.68 along c, with a root mean square of 2.13.", "The resistivity times λ is 38.4 × 10⁻¹⁶ Ω m² in the ab plane and 21.5 along c, with a harmonic mean of 30.4.", "The mean plasma frequency is 0.68 eV for the majority spin and 2.02 eV for the minority spin, which add in squares. In these sums the two spins have 0.01 and 0.32 states per eV and atom, with root-mean-square velocities of 5.11 and 2.42 × 10⁵ m/s. With one relaxation time, the current's spin polarisation is 80%, in favour of the minority spin.", "The remaining notes are on the crystal's structure and ground state.", "The crystal lies 33 meV per atom above another structure of this formula, one built by analogy with a form of CaRhO₃, in space group Cmcm.", "The Rh ions lie on a symmetry axis and, by a rough count from the net moment, may have their d level partly filled, and no run started from a Jahn–Teller distortion that alternates from ion to ion. So r²SCAN could have missed a gap that needs such a distortion, or an order of the orbitals or charges.", "The ground state leaves out spin–orbit coupling, which is strong on Rh, and can change or remove the moments, and with them the order and any gap."]}, "run_times": {"this_property": ["r²SCAN single point with band energies, 5 runs (10 atoms, 1,024 k-points, spin-polarised): from 18 s (bands at 66 k-points) to 46 s (bands at 320 k-points) on 16 vCPUs (Intel Xeon), summing to 2.6 min.", "BoltzTraP2, band interpolation and Boltzmann transport, 3 runs (10 atoms, 9 bands): from 5 s (405 irreducible k-points) to 9 s (66 irreducible k-points) on 4 vCPUs (AMD EPYC), summing to 21 s.", "Together these used 44 vCPU-minutes."]}}